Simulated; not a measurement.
{"formula": "MgBe2H6", "space_group": "Ibam", "property": "effective masses", "method": {"name": "r²SCAN without spin–orbit coupling or phonons, as the bare bands' conductivity masses, averaged over each edge's carriers at 300 K", "program": "The DFT code and BoltzTraP2 26.3.1", "known_error": "In our tests against HSE06 with spin–orbit coupling, r²SCAN's mean masses were 8% off for the electrons of 12 semiconductors and 13% off for the holes of nine, which were mostly too light."}, "notes": ["A carrier's mass is the harmonic mean over directions.", "The distance to the next band is the least at one k-point, among the states within 0.1 eV of the edge.", "The remaining notes are on the crystal's structure and ground state.", "The gap in r²SCAN is typically 20 to 30% too narrow, by our tests."], "structure": {"cell": {"a": 4.102, "b": 9.726, "c": 8.658}, "sites": [["Mg", "4a", 0, 0, 0.25], ["Be", "8j", 0.1837, 0.1766, 0], ["H", "8j", 0.1689, 0.8109, 0], ["H", "16k", 0.2267, 0.3959, 0.3652]], "relaxed_in": "r²SCAN", "starting_structure": "a calculated one from the Alexandria database"}, "values": {"electron_mass_mₑ": 0.61, "electron_masses_by_direction_mₑ": {"along b": 0.46, "along c": 0.69, "along a": 0.79}, "electron_density_of_states_mass_mₑ": 0.62, "effective_density_of_conduction_states_at_300_K_per_cm3": 1.2e+19, "conduction_bottom_at": "Γ", "distance_to_the_next_conduction_band_eV": 0.71, "hole_mass_mₑ": 1.4, "hole_masses_by_direction_mₑ": {"along a": 0.66, "along b": 2.7, "along c": 4.5}, "hole_density_of_states_mass_mₑ": 3.4, "effective_density_of_valence_states_at_300_K_per_cm3": 1.6e+20, "valence_top_at": "Γ", "distance_to_the_next_valence_band_eV": 0.0}, "ground_state": {"method": "r²SCAN", "program": "dft", "energy_above_hull_meV_per_atom": 22, "magnetic_order": "none"}, "run_times": {"this_property": ["r²SCAN single point with band energies, 2 runs (18 atoms, 72 k-points): 8 s (bands at 46 k-points) and 9 s (bands at 59 k-points) on 4 vCPUs (Intel Xeon).", "r²SCAN single point with band energies, 4 runs (18 atoms, 72 k-points): from 3 s to 7 s (both of those: bands at 320 k-points) on 16 vCPUs, summing to 20 s.", "BoltzTraP2, band interpolation and Boltzmann transport (18 atoms, 5 bands, 602 irreducible k-points): 27 s on 4 vCPUs (AMD EPYC).", "Together these used 8.3 vCPU-minutes."]}}